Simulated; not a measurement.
{"formula": "Mg3Pd2Ga2", "space_group": "R-3m", "property": "plasma frequency and Fermi velocity", "method": {"name": "r²SCAN", "program": "The DFT code and BoltzTraP2 26.3.1", "known_error": "In our tests on 28 metals, its plasma frequencies missed the measured ones by 13% in the median and were mostly too high, most of all in the magnets Fe and FeSn, at 1.7 and 2.6 times the measured."}, "notes": ["BoltzTraP2 interpolated the bands from 213 irreducible k-points. The sums over the Fermi surface are at 300 K, without spin–orbit coupling. The plasma frequency is Drude's, unscreened. All electrons are taken to have one mean free path λ, which isn't calculated. Correlations that make electrons heavier are left out."], "structure": {"cell": {"a": 4.413, "c": 21.22}, "sites": [["Mg", "3a", 0, 0, 0], ["Mg", "6c", 0, 0, 0.1335], ["Pd", "6c", 0, 0, 0.2638], ["Ga", "6c", 0, 0, 0.4002]], "relaxed_in": "r²SCAN", "starting_structure": "a calculated one from the Alexandria database"}, "values": {"plasma_frequency_eV": 6.27, "rms_fermi_velocity_1e5_m_per_s": 10.4, "resistivity_times_mean_free_path_1e-16_ohm_m2": 13.5, "lowest_plasma_frequency_eV": 2.65, "highest_plasma_frequency_eV": 7.45, "resistivity_times_mean_free_path_along_best_axis_1e-16_ohm_m2": 9.7, "resistivity_times_mean_free_path_along_worst_axis_1e-16_ohm_m2": 59.4}, "ground_state": {"method": "r²SCAN", "program": "dft", "energy_above_hull_meV_per_atom": 1, "magnetic_order": "none"}, "notes_on_the_results": {"notes": ["The plasma frequency is 7.45 eV in the ab plane and 2.65 along c, with a root mean square of 6.27. On their own k-mesh, these sums have 0.24 states per eV and atom at the Fermi level.", "The resistivity times λ is 9.70 × 10⁻¹⁶ Ω m² in the ab plane and 59.4 along c, with a harmonic mean of 13.5."]}, "run_times": {"this_property": ["r²SCAN single point with band energies, 2 runs (7 atoms, 392 k-points): 12 s (bands at 88 k-points) and 13 s (bands at 213 k-points) on 4 vCPUs (AMD EPYC).", "r²SCAN single point with band energies (7 atoms, 392 k-points, bands at 320 k-points): 12 s on 16 vCPUs (AMD EPYC).", "BoltzTraP2, band interpolation and Boltzmann transport, 2 runs (7 atoms, 5 bands): 12 s (213 irreducible k-points) and 14 s (88 irreducible k-points) on 4 vCPUs (AMD EPYC).", "Together these used 6.6 vCPU-minutes."]}}